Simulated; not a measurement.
{"formula": "Sn2TeSe3", "space_group": "Pmn2_1", "property": "one free layer's structure and bands, and the energy to peel it off the crystal", "method": {"name": "r²SCAN+rVV10, with HSE06 for the gap that is marked so", "program": "dft", "known_error": "In our tests its exfoliation energies lay within the wide scatter of measurements for three crystals and 35% under the one measurement for a fourth, the gaps of 11 monolayers were on average a fifth narrower than tunnelling spectra give on a substrate (which itself narrows them), and the ionisation energies of three dichalcogenides were within 0.15 eV of the usual values on a substrate, so that with the narrow gaps their affinities came out 0.4 to 0.6 eV too large, while wide-gap BN's ionisation energy was 1.5 eV too small. Those tests were all without HSE06."}, "notes": ["A layer's two faces differ, and the crystal's layers all point one way, so the free layer's energy includes that of the field across it, which the crystal lacks.", "The layer is polar, so its ionisation energies and affinities are for its lower face and then its upper one, by the heights in its structure.", "The layer's other figures leave out spin–orbit coupling.", "The shortest contact between the crystal's layers is Te–Se.", "The layer was relaxed with about 14 Å of vacuum between its images, keeping its symmetry, and wasn't tested for distortions or unstable vibrations. Its cell is converged to about 0.3% by its stress, with any steps made between relaxations in fixed cells.", "The space group and the ground state are the bulk crystal's, as are the sizes of the errors in the later notes, though their warnings about the method hold for the layer too."], "caution": "Some of these results are doubtful; see the notes after them.", "values": {"exfoliation_energy_meV_per_Å2": 17.7, "exfoliation_energy_meV_per_atom": 78, "layer_band_gap_eV": 0.25, "layer_gap_is_direct": null, "layer_least_direct_gap_eV": 0.34, "layer_least_direct_gap_at": "Γ", "layer_band_gap_hse06_eV": 0.55, "layer_band_gap_with_spin_orbit_eV": 0.19, "layer_ionisation_energy_eV": [5.53, 5.78], "layer_electron_affinity_eV": [5.28, 5.53], "layer_step_in_vacuum_level_eV": 0.25, "layer_magnetic_order": "none", "layer_thickness_between_outermost_nuclei_Å": 3.38, "layer_strain_when_freed_percent": -0.4, "layer_spacing_in_the_crystal_Å": 6.33, "shortest_contact_between_layers_Å": 3.72}, "structure": {"free_layer": {"layer_group_in_its_standard_setting": "pm11", "cell": {"a": 3.896, "b": 6.719, "gamma": 90.0}, "columns": ["element", "x", "y", "height_Å"], "atoms": [["Sn", 0.5, 0.5864, 0.113], ["Sn", 0.0, 0.0812, 0.126], ["Te", 0.5, 0.2489, -1.688], ["Se", 0.0, 0.7526, -1.43], ["Se", 0.0, 0.4168, 1.671], ["Se", 0.5, 0.9169, 1.688]], "relaxed_in": "r²SCAN+rVV10"}, "bulk_crystal": {"cell": {"a": 3.911, "b": 6.745, "c": 12.654}, "sites": [["Sn", "2a", 0, 0.0813, -0.001], ["Sn", "2a", 0, 0.4138, 0.5], ["Te", "2a", 0, 0.749, 0.3566], ["Se", "2a", 0, 0.0811, 0.623], ["Se", "2a", 0, 0.4149, 0.1229], ["Se", "2a", 0, 0.751, 0.8773]], "relaxed_in": "r²SCAN+rVV10", "starting_structure": "a calculated one from the Open Quantum Materials Database"}}, "ground_state": {"method": "r²SCAN+rVV10", "program": "dft", "energy_above_hull_meV_per_atom": 30, "magnetic_order": "none"}, "notes_on_the_results": {"notes": ["The layer's gap comes out indirect, with its valence top at Γ and its conduction bottom at S, but by under 0.1 eV, too little for the method to settle.", "In HSE06, by the DFT code, at the same positions and without spin–orbit coupling or a dipole correction, the layer's gap is 0.55 eV, direct or nearly so. The crystal's gap in HSE06 is 0.29 eV.", "In the DFT code's r²SCAN+rVV10, with no dipole correction, the layer's gap is 0.19 eV with spin–orbit coupling and 0.25 eV without. The gaps alone don't show whether it has inverted the bands.", "The remaining notes are on the crystal's structure and ground state.", "The ground state's bands, in r²SCAN+rVV10, touch or overlap only slightly, and that functional can close a real gap."]}, "run_times": {"this_property": ["r²SCAN+rVV10 single point, 9 runs (12 atoms, 756 k-points): 45 s to 2.1 min each on 16 vCPUs, summing to 11 min.", "r²SCAN+rVV10 single point, 3 runs (6 atoms): from 10 s (30 k-points) to 26 s (126 k-points, cell with vacuum) on 4 vCPUs (AMD EPYC), summing to 49 s.", "r²SCAN+rVV10 relaxation in a fixed cell, 4 runs (6 atoms, 126 k-points, cell with vacuum): from 11 s (4 steps) to 16 s (5 steps) on 16 vCPUs (AMD EPYC), summing to 57 s.", "r²SCAN+rVV10 single point with band energies, 2 runs (6 atoms, 40 k-points, bands at 78 k-points, cell with vacuum): 12 to 14 s each on 16 vCPUs (AMD EPYC).", "r²SCAN+rVV10 single point with band energies, 2 runs (6 atoms, 40 k-points, bands at 30 k-points, cell with vacuum): 19 to 28 s each on 4 vCPUs (AMD EPYC).", "HSE06 single point with band energies, 9 runs: from 23 s (6 atoms, 30 k-points, bands at 3 k-points) to 3.0 min (12 atoms, 48 k-points, bands at 4 k-points) on 16 vCPUs (AMD EPYC), summing to 8.6 min.", "r²SCAN+rVV10+SOC single point with band energies, 2 runs (6 atoms, 30 k-points): 15 s (bands at 13 k-points) and 27 s (with a search for the band edges over many further k-points) on 16 vCPUs.", "Together these used 5.8 vCPU-hours."]}}